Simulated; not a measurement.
{"formula": "CsRb2PuCl5", "space_group": "Immm", "property": "magnetic ordering temperature, exchange couplings and magnons", "method": {"name": "r²SCAN+U (U = 1 eV on Pu) fit to collinear orders' energies, with a classical Monte Carlo", "program": "The DFT code and UppASD 6.0.2", "known_error": "Our tests had too few crystals with such spins to give its error."}, "notes": ["These values belong to the calculated collinear order, which may well not be the real one, and another order would have others.", "The couplings are from the energies of collinear orders, with the relaxed crystal held. 12 runs were made, in cells of up to 36 atoms. The k-meshes have 36 to 81 points.", "The Curie–Weiss temperature is much rougher than an ordering temperature, and can have the wrong sign where couplings compete.", "With the same couplings, quantum spins S would have mean-field and Curie–Weiss temperatures (S + 1)/S times as large as these classical ones.", "With a U the couplings and magnons may still be too strong. Classical spins order too low, which can hide that in the temperature.", "The remaining notes are on the crystal's structure and ground state.", "In our tests, r²SCAN+U put plutonium's dihalides, Pu₂Cl₅ and Pu₂Br₅ 40 to 110 meV per atom below mixtures of the metal and the trihalide. That is doubtful, since a study of the phase diagram of Pu and PuCl₃ found no lower chloride (Los Alamos report LADC-5728).", "The ground state's moments on plutonium are the spins alone, without the orbital moments that spin–orbit coupling brings. The real moments on plutonium, and their order, may be quite different, and in many such metals they vanish.", "r²SCAN+U can choose the wrong magnetic order, or give one to a crystal that really has none."], "caution": "The crystal's structure or ground state is in some doubt; see the notes after the results.", "structure": {"cell": {"a": 5.502, "b": 7.773, "c": 15.904}, "sites": [["Cs", "2a", 0, 0, 0], ["Rb", "4j", 0.5, 0, 0.2939], ["Pu", "2c", 0.5, 0.5, 0], ["Cl", "2d", 0.5, 0, 0.5], ["Cl", "8l", 0, 0.2482, 0.3677]], "relaxed_in": "r²SCAN+U (U = 1 eV on Pu)", "starting_structure": "a calculated one from the Alexandria database"}, "values": {"curie_temperature_K": null}, "ground_state": {"method": "r²SCAN+U", "program": "dft", "energy_above_hull_meV_per_atom": 34, "magnetic_order": "ferromagnetic", "kind_of_order_is_decided_in_this_method": false}, "notes_on_the_results": {"notes": ["Because of the f moments of Pu, none of the figures below is given as a value.", "They are fitted to E = −Σ J e·e over pairs of unit vectors, so a positive J favours parallel spins. There are 3 couplings, out to 9.3 Å, which take in those of longer bonds. The fit misses the energies by 0.01 meV per spin, where those energies span 18 meV per spin. The spins are Pu 6.0 μB, by the orders' net moments. In this method it is a metal, whose couplings can reach much further than these cells show, so the fit is rougher than an insulator's. Spin–orbit coupling is left out, and the functional describes the f moments of Pu badly, so what follows may be far from the truth.", "The chief couplings in meV, each with the first atom's number of such neighbours: Pu–Pu +8.8 (2 at 5.50 Å), +0.04 (2 at 7.77 Å), +0.02 (8 at 9.27 Å).", "All of one atom's couplings add up to: Pu +17.9 meV.", "In the model this order is stable against every small turn, so no spiral, canting or other order lies lower.", "In a classical Monte Carlo (UppASD) it orders at 12 K, against 69 K in mean field. Its couplings of over a twentieth of the strongest join the spins only into chains. The Monte Carlo's figure then rests on what little holds the order together, and on the shape of the sample that was simulated, so it isn't given as a value. Whether and where the real crystal orders would also depend on quantum fluctuations and on the anisotropy, which is left out. The Curie–Weiss temperature is +69 K.", "Magnons, by UppASD's linear spin-wave theory without anisotropy: their band is 12 meV wide, and the stiffness D of ħω = Dq² is 6.2 meV Å², the geometric mean of three principal values that run from 1.3 to 89. That is an exchange stiffness A of 0.04 pJ/m. The higher magnons would be broadened by the electrons' spin flips.", "The remaining notes are on the crystal's structure and ground state.", "The lowest calculated mixture of competing phases rests on the fitted energy of Pu, with which that metal's compounds can be off by 1 eV for each of its atoms. Alloys and other metal-rich compounds of Pu are left out in r²SCAN+U, and one of them might lower the mixture.", "The magnetic order is undecided, since the lowest states are too close to rank with confidence."]}, "run_times": {"this_property": ["r²SCAN+U single point, 12 runs (spin-polarised): from 20 s (18 atoms, 60 k-points) to 3.9 min (36 atoms, 40 k-points) on 16 vCPUs, summing to 17 min.", "UppASD, classical Heisenberg Monte Carlo temperature scan with the model's ground state and spin waves (1 spin and 6 couplings per cell, supercells of some thousands of spins): 16 s on 16 vCPUs (AMD EPYC).", "Together these used 4.6 vCPU-hours."]}}